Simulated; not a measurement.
{"conductor": "Re (hcp)", "space_group": "P6_3/mmc (194)", "shape": "a free-standing wire along [10-10]", "atoms_in_the_bare_cut's_repeat": "Re6", "nominal_diameter_nm_at_r²SCAN's_lattice": 0.48, "series": ["The wires of Re (hcp) along [10-10]"], "about": "The ballistic conductance counts the channels that are open along the current, with the atoms at rest. It's the most that this perfect periodic structure could pass, with ideal contacts, and isn't a resistivity: a real line conducts far less once it's longer than a mean free path, and roughness can scatter its surface's states most.", "method": "Plane-wave PAW DFT in VASP, in r²SCAN, PBEsol, RPBE and PBEsol+SOC, at 450 eV, with the datasets Re, about 11 Å of vacuum and no dipole correction. The structure is r²SCAN's, and in PBEsol and RPBE it's scaled evenly to that method's own bulk volume, without being relaxed again. PBEsol+SOC adds spin–orbit coupling to PBEsol's converged potential, without further self-consistency. The self-consistent run, which gives the work function, has a Gaussian smearing of 0.06 eV, and k-points that span 60 Å or more. In its fixed potential we took the bands and their slopes at 62 k-points in r²SCAN, on a mesh that is 5 times as fine near the Fermi level. Our own script then continued each level linearly across its cell of that mesh, found the chemical potential at 300 K, and averaged the number of open channels over the electrons' energies. The bulk's values are calculated likewise, along the same direction. The nominal diameter and cross-section are those of a cylinder that holds the conductor's atoms at the bulk's mean volume for an atom. The excess energy is at 0 K, over as much of the bulk crystal as its atoms make. 1 fΩ m² is 10⁻¹⁵ Ω m², and one quantum is 77.5 µS.", "structure_found_by": "Of the round cuts of about this diameter through the crystal, we took the one that breaks the fewest bonds for its girth, by a count of bonds and not by DFT. It keeps r²SCAN's bulk lattice along its axis, in the shortest repeat. PBEsol relaxed all its atoms, both as cut and from a shaken start with no symmetry. The shaken one ended no lower, to within 4 meV, so r²SCAN then relaxed the other. Longer repeats and other packings weren't searched, so it needn't be the lowest form, and a real wire might reconstruct or break up. r²SCAN's relaxation has 0.1 eV of smearing, and k-points that span 80 Å or more. With those it also tried a start with parallel moments and one with mixed signs. No moment of 0.1 μB stayed that lowers the cell by 3 meV. r²SCAN's final run at that structure had no spin and a conductance along [10-10] of 0.391 per fΩ m². Another start ended in a different state, 1.0 meV lower, with a largest moment of 0.04 μB. We then relaxed the wire once more from that start, with k-points that span 150 Å and the final run's smearing, and with each stage taking the last one's density. On those k-points it ended 7 meV below the earlier structure, which wasn't relaxed again, and on the final run's it lay 5 meV below the first state. The results are all at this last structure, where the other methods start from its moments, and take a start from larger ones only if it ends over 3 meV lower. Another magnetic order may be lower still.", "tests": "Our sums gave free electrons' exact conductance within 1% in one, two and three dimensions, but they can miscount at a node or a small gap, usually upwards, unless the mesh there is very fine. Several metals' bulk conductances are within about 1% of those that a second code, our DFT code, gave by another method, and CoSi's and CuAl2's within 3%. A finer mesh moved most tested bulks' by at most about 1%. In six wires, of Cu, Ru, Mo, NiAl, CoSi and NbAs, a cutoff of 600 eV, 5 Å more vacuum or denser k-points in the self-consistent run moved r²SCAN's conductance by at most 1.3%, its excess energy by 0.2% and its work function by 0.09 eV (2%). Two other settings matter more. ", "lab_check": "The conductance hasn't been checked against measurements. The work functions missed our check, on 24 clean faces of ten elements, in films of 1.5 nm or more, against Derry, Kern and Worth's recommended values (as arXiv:1902.07811 quotes them). On average r²SCAN's were 0.28 eV (5.9%) off, PBEsol's 0.20 eV (4.2%) and RPBE's 0.41 eV (8.7%), mostly too low, where our mark was 5%. Their changes between faces were 38 to 43% off, against a mark of 35%, though about 89% had the right sign.", "doubts": ["Some of these results are doubtful; see the notes after them."], "results": {"r²SCAN": {"ballistic_conductance_along": {"[10-10]": {"in_quanta_of_2e2_over_h": 1.53, "per_area_of_the_cross_section_per_fOhm_m2": 0.641, "the_bulk's_per_fOhm_m2": 1.11, "over_the_bulk's": 0.576, "quanta_with_the_chemical_potential_shifted_by_eV": {"-0.2": 1.96, "-0.1": 2.09, "+0.1": 1.33, "+0.2": 1.01}, "percent_in_the_up_spin": 35, "conductivity_over_the_bulk's_if_all_states_had_one_lifetime": 0.354}}, "density_of_states_at_the_chemical_potential_per_eV_and_atom_of_the_conductor": 0.448, "the_bulk's_density_of_states": 0.708, "work_function_eV": 4.23, "excess_energy_eV_per_atom": 2.66, "excess_energy_per_nominal_surface_J_m2": 3.51, "moments_in_the_atoms'_spheres_muB": {"least": 0.04, "most": 0.1, "sum": 0.48}}, "PBEsol": {"lengths_scaled_by": 0.9967, "ballistic_conductance_along": {"[10-10]": {"in_quanta_of_2e2_over_h": 1.45, "per_area_of_the_cross_section_per_fOhm_m2": 0.614, "the_bulk's_per_fOhm_m2": 1.16, "over_the_bulk's": 0.531, "quanta_with_the_chemical_potential_shifted_by_eV": {"-0.2": 2.15, "-0.1": 1.98, "+0.1": 1.02, "+0.2": 1.0}, "conductivity_over_the_bulk's_if_all_states_had_one_lifetime": 0.167}}, "density_of_states_at_the_chemical_potential_per_eV_and_atom_of_the_conductor": 1.18, "the_bulk's_density_of_states": 0.742, "work_function_eV": 4.29, "excess_energy_eV_per_atom": 2.819, "excess_energy_per_nominal_surface_J_m2": 3.75, "moments_in_the_atoms'_spheres_muB": "none"}, "RPBE": {"lengths_scaled_by": 1.0086, "ballistic_conductance_along": {"[10-10]": {"in_quanta_of_2e2_over_h": 1.63, "per_area_of_the_cross_section_per_fOhm_m2": 0.674, "the_bulk's_per_fOhm_m2": 1.1, "over_the_bulk's": 0.611, "quanta_with_the_chemical_potential_shifted_by_eV": {"-0.2": 2.18, "-0.1": 2.01, "+0.1": 1.03, "+0.2": 1.0}, "conductivity_over_the_bulk's_if_all_states_had_one_lifetime": 0.208}}, "density_of_states_at_the_chemical_potential_per_eV_and_atom_of_the_conductor": 1.23, "the_bulk's_density_of_states": 0.775, "work_function_eV": 4.1, "excess_energy_eV_per_atom": 2.372, "excess_energy_per_nominal_surface_J_m2": 3.08, "moments_in_the_atoms'_spheres_muB": "none"}, "PBEsol+SOC": {"lengths_scaled_by": 0.9967, "ballistic_conductance_along": {"[10-10]": {"in_quanta_of_2e2_over_h": 1.08, "per_area_of_the_cross_section_per_fOhm_m2": 0.456, "the_bulk's_per_fOhm_m2": 0.974, "over_the_bulk's": 0.468, "quanta_with_the_chemical_potential_shifted_by_eV": {"-0.2": 1.64, "-0.1": 1.92, "+0.1": 0.989, "+0.2": 1.0}, "conductivity_over_the_bulk's_if_all_states_had_one_lifetime": 0.133}}, "density_of_states_at_the_chemical_potential_per_eV_and_atom_of_the_conductor": 1.13, "the_bulk's_density_of_states": 0.667}}, "agreement_on_the_conductance_per_area": {"[10-10]": {"range_across_methods_as_percent_of_their_mean": 37, "it_is": "below the bulk's in every method"}}, "inside_the_wire": {"about": "In r²SCAN. The shares of the conductance along [10-10] weigh each state by its projections on the atoms' spheres, which favour d orbitals.", "a_bond_joins_atoms_of_the_ideal_cut_within_A": 3.29, "percent_of_the_bulk's_bonds_lost": 53, "mean_change_in_a_bond's_length_percent": -6.7, "widest_distance_across_between_nuclei_A": 3.0, "percent_of_atoms_that_lost_a_bond": 100, "percent_of_the_conductance_on_those": 100}, "structure_in_r²SCAN": {"repeat_A": [[4.7774, 0.0, 0.0]], "currents'_directions": {"[10-10]": [1.0, 0.0, 0.0]}, "atoms_A": [["Re", 3.385, 3.625, 5.181], ["Re", 1.393, 3.625, 7.376], ["Re", 3.921, 4.76, 7.267], ["Re", 0.857, 4.76, 5.29], ["Re", 0.857, 2.49, 5.29], ["Re", 3.921, 2.49, 7.267]], "their_moments_muB": [0.04, 0.04, 0.1, 0.1, 0.1, 0.1]}, "notes_on_the_results": {"doubts": ["It has moments in r²SCAN, unlike the bulk in these runs. r²SCAN tends to overestimate a metal's moments, so they may be too large or spurious.", "The methods differ by over half on the largest moment, which is part of their spread.", "In r²SCAN two starts ended in different states of the spins, and this is the lowest that we found.", "In PBEsol+SOC the conductance changes by over half within 0.1 eV of the chemical potential, so a small error in the levels would move it much."]}, "run_times": ["r²SCAN relaxation of a bulk crystal, in VASP, 2 runs (2 atoms): 23 to 32 s each on 16 vCPUs (AMD EPYC).", "r²SCAN bands of a bulk crystal, in VASP (2 atoms): 216 s on 16 vCPUs (AMD EPYC).", "PBEsol relaxation of a bulk crystal, in VASP, 2 runs (2 atoms): 10 to 29 s each on 16 vCPUs (AMD EPYC).", "PBEsol bands of a bulk crystal, in VASP (2 atoms): 91 s on 16 vCPUs (Intel Xeon).", "RPBE relaxation of a bulk crystal, in VASP, 2 runs (2 atoms): 10 to 31 s each on 16 vCPUs (AMD EPYC, Intel Xeon).", "RPBE bands of a bulk crystal, in VASP (2 atoms): 67 s on 16 vCPUs (AMD EPYC).", "PBEsol bands with spin–orbit coupling of a bulk crystal, in VASP (2 atoms): 320 s on 16 vCPUs (Intel Xeon).", "PBEsol relaxation of a wire, in VASP, 2 runs (6 atoms): 126 to 203 s each on 16 vCPUs (AMD EPYC).", "r²SCAN relaxation of a wire, in VASP (6 atoms): 357 s on 16 vCPUs (Intel Xeon).", "r²SCAN single point of a wire, in VASP, 5 runs (6 atoms): 139 to 676 s each on 16 vCPUs (AMD EPYC, Intel Xeon).", "r²SCAN bands of a wire, in VASP (6 atoms): 518 s on 16 vCPUs (AMD EPYC).", "r²SCAN single point of a bulk crystal, in VASP (2 atoms): 48 s on 16 vCPUs (AMD EPYC).", "PBEsol bands of a wire, in VASP, 2 runs (6 atoms): 309 to 565 s each on 16 vCPUs (Intel Xeon).", "PBEsol single point of a bulk crystal, in VASP (2 atoms): 50 s on 16 vCPUs (AMD EPYC).", "RPBE bands of a wire, in VASP, 2 runs (6 atoms): 329 to 535 s each on 16 vCPUs (AMD EPYC).", "RPBE single point of a bulk crystal, in VASP (2 atoms): 29 s on 16 vCPUs (Intel Xeon).", "PBEsol bands with spin–orbit coupling of a wire, in VASP, 2 runs (6 atoms): 1,108 to 1,218 s each on 16 vCPUs (AMD EPYC).", "r²SCAN relaxation and then bands of a wire, in VASP (6 atoms): 4,078 s on 16 vCPUs (AMD EPYC).", "PBEsol single point of a wire, in VASP (6 atoms): 98 s on 16 vCPUs (AMD EPYC).", "RPBE single point of a wire, in VASP (6 atoms): 59 s on 16 vCPUs (Intel Xeon)."]}